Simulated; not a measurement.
{"formula": "CsPbMn2Cl8", "space_group": "P-3", "property": "band gap", "method": {"name": "HSE06, without phonons or spin–orbit coupling, but for the values that name the coupling", "program": "dft", "known_error": "In our tests on 44 magnetic insulators of 3d metals, HSE06 missed the measured gap, mostly an edge of absorption, by 0.7 eV on average, and was usually too wide."}, "notes": ["The least direct gap is taken within one spin.", "HSE06 can hold up moments and open a false gap in a compound that is really a metal, as many with one d electron or a mixed valence are.", "That is with the moments along c, and is only an estimate, since a magnet's band edges may be other states in the two methods.", "The remaining notes are on the crystal's structure and ground state.", "r²SCAN+U+rVV10 can choose the wrong magnetic order, or give one to a crystal that really has none."], "values": {"band_gap_eV": 0.67, "gap_type": "indirect", "valence_top_at": "M", "conduction_bottom_at": "Γ", "least_direct_gap_eV": 0.75, "least_direct_gap_at": "Γ", "band_gap_with_spin_orbit_eV": 0.68, "sizes_of_the_largest_moments_within_atomic_spheres_μB": {"Mn": 4.21, "Pb": 0.15}}, "structure": {"cell": {"a": 6.492, "c": 9.451}, "sites": [["Cs", "1a", 0, 0, 0], ["Pb", "1b", 0, 0, 0.5], ["Mn", "2d", "1/3", "2/3", 0.2455], ["Cl", "2d", "1/3", "2/3", 0.0041], ["Cl", "6g", -0.0171, 0.3263, 0.3237]], "relaxed_in": "r²SCAN+U+rVV10 (U = 1.7 eV on Mn)", "starting_structure": "a calculated one from the Alexandria database"}, "ground_state": {"method": "r²SCAN+U+rVV10", "program": "dft", "energy_above_hull_meV_per_atom": 108, "band_gap_eV": 0.24, "band_gap_with_spin_orbit_eV": 0.25, "magnetic_order": "ferromagnetic"}, "notes_on_the_results": {"notes": ["Both edges belong to the majority spin.", "The gap with spin–orbit coupling is HSE06's, plus the 0.01 eV that the coupling adds to the gap in r²SCAN+U+rVV10 on this structure.", "The coupling changes the ground state's gap by at most a third, and on average narrows its direct gaps by under a third of the least one, so the bands are taken not to be inverted by it."]}, "run_times": {"this_property": ["HSE06 single point with band energies, 3 runs (12 atoms, 24 k-points, bands at 3 k-points, spin-polarised): 45 to 89 s each on 16 vCPUs (Intel Xeon), summing to 3.1 min.", "PBEsol+U single point, 2 runs (12 atoms, 9 k-points, spin-polarised): 6 to 8 s each on 4 vCPUs (Intel Xeon).", "PBEsol+U search for the lowest filling of the orbitals (12 atoms, 9 k-points, spin-polarised, light settings): 8 s on 4 vCPUs (Intel Xeon).", "Together these used 51 vCPU-minutes."]}}